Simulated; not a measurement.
{"series": "Core levels after a step on hydroxylated α-Al₂O₃(0001), with 15.3 bridging OH per nm²: GaL₃ binds at O–H and loses L as HL", "what_changes": "the ligand L", "about": "These values are gathered from the members' own records, and the series may have further members that aren't given here. A pair of members is compared in the methods that have both. The methods disagree on it if two put it in opposite orders, each by more than any stated margin, and it's otherwise too close to tell if one is within that margin. Signs are counted likewise. A percentage is null where the mean size is within the margin. Agreement between methods doesn't show that they're right.", "quantities": [{"quantity": "Ga 2p3/2 binding energy from the clean face's vacuum level, in eV", "methods_and_checks": ["Plane-wave PAW DFT in VASP 6.6.1, as the difference of total energies with and without a core hole, corrected on a surface for the hole's periodic images. Each functional takes the same structure, which r²SCAN+rVV10 in our DFT code relaxed, mostly from a learned potential's proposal. Each element's binding energies are tied to one measured line, so the functionals' agreement on their size shows little, and it's their changes between members that test them. The runs have a frozen core, and on our test molecules r²SCAN's 2p shifts of Al, Si, P and S were on average 6 to 7% larger than all-electron PySCF's, by up to 0.6 eV, and some metals' were off by as large a share or more. A small shift whose initial- and final-state parts nearly cancel can be off by a larger one. A member with unlike atoms of an element gives the sort that its note names. Unless the quantity names an element, that atom can be of another element from one member to the next, as the one that binds comes first. Outside metals each face has its own zero, its vacuum level, so a change of binding energy between faces includes that of their potentials, and spectra wouldn't show it as it stands. Members can differ in their site and coverage, and their own records have the known errors."], "members": [{"member": "Et", "note": "2p3/2 of Ga in C4H10Ga, bonded to 2 C, and to 2 O of the surface; its sort is unchecked against measurements", "r²SCAN": 1121.14, "HSE06": 1121.17, "PBEsol": 1121.0}, {"member": "Me", "note": "2p3/2 of Ga in C2H6Ga, bonded to 2 C, and to 2 O of the surface; its sort is unchecked against measurements", "r²SCAN": 1120.95, "HSE06": 1120.97, "PBEsol": 1120.82}], "agreement": {"margin": 0.1, "all methods": {"on_each_member's_sign": {"agree": 2, "disagree": 0}, "on_each_pair's_order": {"agree": 1, "disagree": 0}}, "HSE06 against r²SCAN": {"on_each_member's_sign": {"agree": 2, "disagree": 0}, "on_each_pair's_order": {"agree": 1, "disagree": 0}, "mean_difference": 0.025, "mean_absolute_difference_as_percent_of_the_mean_size": 0.0, "mean_absolute_difference_in_changes_between_members_as_percent_of_their_mean_size": 5.3}, "PBEsol against r²SCAN": {"on_each_member's_sign": {"agree": 2, "disagree": 0}, "on_each_pair's_order": {"agree": 1, "disagree": 0}, "mean_difference": -0.135, "mean_absolute_difference_as_percent_of_the_mean_size": 0.0, "mean_absolute_difference_in_changes_between_members_as_percent_of_their_mean_size": 5.3}}}, {"quantity": "C 1s binding energy from the clean face's vacuum level, in eV", "methods_and_checks": ["Plane-wave PAW DFT in VASP 6.6.1, as the difference of total energies with and without a core hole, corrected on a surface for the hole's periodic images. Each functional takes the same structure, which r²SCAN+rVV10 in our DFT code relaxed, mostly from a learned potential's proposal. Each element's binding energies are tied to one measured line, so the functionals' agreement on their size shows little, and it's their changes between members that test them. The runs have a frozen core, and on our test molecules r²SCAN's 2p shifts of Al, Si, P and S were on average 6 to 7% larger than all-electron PySCF's, by up to 0.6 eV, and some metals' were off by as large a share or more. A small shift whose initial- and final-state parts nearly cancel can be off by a larger one. A member with unlike atoms of an element gives the sort that its note names. Unless the quantity names an element, that atom can be of another element from one member to the next, as the one that binds comes first. Outside metals each face has its own zero, its vacuum level, so a change of binding energy between faces includes that of their potentials, and spectra wouldn't show it as it stands. Members can differ in their site and coverage, and their own records have the known errors."], "members": [{"member": "Et", "note": "1s of C in C4H10Ga, bonded to 2 H, C and Ga; its sort is unchecked against measurements", "r²SCAN": 288.16, "HSE06": 288.19, "PBEsol": 288.27}, {"member": "Me", "note": "1s of C in C2H6Ga, bonded to 3 H and Ga; its sort is unchecked against measurements", "r²SCAN": 287.59, "HSE06": 287.6, "PBEsol": 287.67}], "agreement": {"margin": 0.1, "all methods": {"on_each_member's_sign": {"agree": 2, "disagree": 0}, "on_each_pair's_order": {"agree": 1, "disagree": 0}}, "HSE06 against r²SCAN": {"on_each_member's_sign": {"agree": 2, "disagree": 0}, "on_each_pair's_order": {"agree": 1, "disagree": 0}, "mean_difference": 0.02, "mean_absolute_difference_as_percent_of_the_mean_size": 0.0, "mean_absolute_difference_in_changes_between_members_as_percent_of_their_mean_size": 3.5}, "PBEsol against r²SCAN": {"on_each_member's_sign": {"agree": 2, "disagree": 0}, "on_each_pair's_order": {"agree": 1, "disagree": 0}, "mean_difference": 0.095, "mean_absolute_difference_as_percent_of_the_mean_size": 0.0, "mean_absolute_difference_in_changes_between_members_as_percent_of_their_mean_size": 5.3}}}, {"quantity": "shift from the substrate's own line, of a surface atom that the species has changed, in eV", "methods_and_checks": ["Plane-wave PAW DFT in VASP 6.6.1, as the difference of total energies with and without a core hole, corrected on a surface for the hole's periodic images. Each functional takes the same structure, which r²SCAN+rVV10 in our DFT code relaxed, mostly from a learned potential's proposal. Each element's binding energies are tied to one measured line, so the functionals' agreement on their size shows little, and it's their changes between members that test them. The runs have a frozen core, and on our test molecules r²SCAN's 2p shifts of Al, Si, P and S were on average 6 to 7% larger than all-electron PySCF's, by up to 0.6 eV, and some metals' were off by as large a share or more. A small shift whose initial- and final-state parts nearly cancel can be off by a larger one. A member with unlike atoms of an element gives the sort that its note names. Unless the quantity names an element, that atom can be of another element from one member to the next, as the one that binds comes first. Outside metals each face has its own zero, its vacuum level, so a change of binding energy between faces includes that of their potentials, and spectra wouldn't show it as it stands. Members can differ in their site and coverage, and their own records have the known errors."], "members": [{"member": "Et", "note": "1s of surface O bonded to 2 Al, and to Ga of the species; its sort is unchecked against measurements", "r²SCAN": -0.34, "HSE06": -0.32, "PBEsol": -0.3}, {"member": "Me", "note": "1s of surface O bonded to 2 Al, and to Ga of the species; its sort is unchecked against measurements", "r²SCAN": -0.47, "HSE06": -0.45, "PBEsol": -0.42}], "agreement": {"margin": 0.1, "all methods": {"on_each_member's_sign": {"agree": 2, "disagree": 0}, "on_each_pair's_order": {"agree": 1, "disagree": 0}}, "HSE06 against r²SCAN": {"on_each_member's_sign": {"agree": 2, "disagree": 0}, "on_each_pair's_order": {"agree": 1, "disagree": 0}, "mean_difference": 0.02, "mean_absolute_difference_as_percent_of_the_mean_size": 4.9, "mean_absolute_difference_in_changes_between_members_as_percent_of_their_mean_size": 0.0}, "PBEsol against r²SCAN": {"on_each_member's_sign": {"agree": 2, "disagree": 0}, "on_each_pair's_order": {"agree": 1, "disagree": 0}, "mean_difference": 0.045, "mean_absolute_difference_as_percent_of_the_mean_size": 11.1, "mean_absolute_difference_in_changes_between_members_as_percent_of_their_mean_size": 7.7}}}]}